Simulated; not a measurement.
{"step": "Si2H6* → SiH3SiH2* + H*", "covered_by": "PF3*, 7 in the cell, or 4.4 a nm²", "face": "PtSi(011)", "about": "Part of a network of reactions for the thermal atomic layer deposition of PtSi on itself. The slab was cut from the crystal at rev-vdW-DF2's lattice (a = 5.657, b = 3.626, c = 5.967 Å), and is 8.2 Å thick, with its lowest 50% of atoms held and Si outermost. In rev-vdW-DF2 it had the lowest surface energy of 37 endings of 9 low-index faces that aren't polar, each in its smallest cell, at chemical potentials midway between those of the film's equilibria with its two neighbouring solids. In rev-vdW-DF2's tests of this slab with Cl, CO and an adatom, a finer k-mesh than the energies' moved an energy of adsorption by up to 0.02 eV (1.4%), and more held layers by 0.11 eV (9.7%), where the percentages are of those energies' mean size.", "method": "Plane-wave PAW DFT in our DFT code. rev-vdW-DF2 made the structures and vibrations, from starts that learned potentials proposed, and r²SCAN+rVV10, optB88-vdW and RPBE are single points on those structures. optB88-vdW is close kin to rev-vdW-DF2, so their agreement shows little. RPBE has no dispersion, so it binds large fragments too weakly, to the slab and to each other. A star marks what is adsorbed. Energies are electronic, with no zero-point energy unless they say so. PET-MAD ran with D3 dispersion. The slab is Pt48Si48, with its lowest 48 atoms held, in a cell of 1.58 nm² by 27.5 Å, with a dipole correction. Its k-mesh is 2×2 shifted for structures and 2×2 shifted for energies, which are extrapolated from a Gaussian smearing of 0.2 eV. Each energy had a search for lower electronic states. rev-vdW-DF2's also tested for a magnet, and the other methods have spin only where it found one. In a bond or a structure the slab's atoms are marked (s) and the layer's (l), and z is from the slab's highest atom under the layer alone. Atoms count as bonded within 1.22 times the sum of their covalent radii plus 0.1 Å, and hollows of different stacking aren't told apart. Wavenumbers are with the slab held still, so by the reduced mass the stretch of a bond to one of its atoms is too low, by up to about half where that atom is much the lighter. The layer is held still too, so the stretch of a heavy atom's bond to one of its light atoms can be several times too low. The layer's copies are spectators, and whatever the equation names is added to them. Every structure has that same count, which stay whole on the slab but are arranged anew, and its energy is taken against the layer alone, as its own search arranged it, which needn't be the lowest way. What is added can squeeze the spectators into the rest of a small cell, which can cost more than on a wide face at this coverage. Only a metal atom that is added, bare or in a complex, may bond to spectators, and not if one of its ligands is their like. Any other bond to one counts as another species, and so as another step. Whether such a layer would form, or last at a process's temperature, isn't tested here. Each reactant and product is at its lowest found, in a cell of its own with the whole layer. But Si2H6* was sought by landing the free molecule, so a lower form may lie behind a barrier. A path may pass through such a form, and the values still count from the given one.", "the_layer_alone_in_rev-vdW-DF2": {"copies_by_their_bonds": {"P to 1 Pt": 3, "P to 1 Si": 2, "P to 2 Si": 2}}, "search": "The learned potential PET-MAD began 18 scans and 40 guesses with the bonds half made, tried tops in 112 further arrangements of the spectators, and refined the lowest. A further search put DFT's top on the clean face among the spectators. DFT tried only the lowest few paths, and a lower one may exist. Moves between sites, of the spectators too, are taken to be faster than the step.", "known_errors": ["Against 15 barriers of small molecules on Ru, Rh, Ir and NiAl, derived from measurements (three are those of functionals that match molecular beams, one of them RPBE), the mean absolute error was 0.41 eV (46% of the mean size) in rev-vdW-DF2, 0.50 (55%) in r²SCAN+rVV10, 0.35 (39%) in optB88-vdW and 0.16 (18%) in RPBE. On average rev-vdW-DF2 put the 7 from the gas 0.56 eV (77%) too low, the 5 splittings on the surface 0.29 eV (31%) too low and the 3 recombinations 0.28 eV (22%) too high. In rev-vdW-DF2, 29 differences between them of over 0.2 eV (0.87 on average) were 58% off, and 86% had the right sign. So rev-vdW-DF2 missed our pass mark (0.2 eV and 25%, with differences under 50% off and 85% right in sign). RPBE met it. Trends between faces are barely tested. No measured case had a halogen, a precursor or a large ligand, or was on Mo or a silicide.", "That check is of clean faces. Among spectators only two values were checked, water's binding among O on Ru and CO's barrier to burning among O on Rh (with 0.44 of a layer, against the measured 0.5), and the mean absolute error was 0.18 eV (20% of the mean size) in rev-vdW-DF2, 0.33 (37%) in r²SCAN+rVV10, 0.18 (21%) in optB88-vdW and 0.27 (30%) in RPBE. These are too few for a pass.", "A lower arrangement may exist. A fragment that is no step's reactant has seldom had such a start.", "It found one for 1 of the 2 that had none.", "In 14 random cases with no spin in the narrower cells, VASP's r²SCAN+rVV10 gave the saddles' heights over their two ends within 0.008 eV of this program's on average (1.0% of their mean size), and 0.04 eV at worst."], "outcome": "The top is a saddle that was converged on DFT's forces, with a negative curvature along its mode. DFT relaxations from its two sides gave the structures before and after it. Those could stop at 0.05 eV/Å, so either may be a shelf and no true minimum.", "top_above_the_reactants_eV": {"covered": {"optB88-vdW": 1.38, "RPBE": 2.19}, "clean": {"rev-vdW-DF2": 0.25, "r²SCAN+rVV10": 0.18, "optB88-vdW": 0.33, "RPBE": 0.28}}, "top_above_the_free_molecule_eV": {"covered": {"r²SCAN+rVV10": 0.96, "optB88-vdW": 1.01, "RPBE": 2.38, "signs": "agree"}, "clean": {"rev-vdW-DF2": -0.1, "r²SCAN+rVV10": -0.19, "optB88-vdW": -0.11, "RPBE": 0.49}}, "top_above_the_products_eV": {"covered": {"r²SCAN+rVV10": 2.54, "optB88-vdW": 2.45, "RPBE": 2.44}, "clean": {"rev-vdW-DF2": 1.65, "r²SCAN+rVV10": 1.9, "optB88-vdW": 1.67, "RPBE": 1.64}}, "reaction_energy_eV": {"covered": {"rev-vdW-DF2": -1.01, "r²SCAN+rVV10": -1.32, "optB88-vdW": -1.07, "RPBE": -0.25, "range": "1.07 eV, 117% of their mean size (0.31 eV without RPBE)", "signs": "agree"}, "clean": {"rev-vdW-DF2": -1.4, "r²SCAN+rVV10": -1.71, "optB88-vdW": -1.34}}, "rise_of_the_top_from_the_clean_face_eV": {"r²SCAN+rVV10": 1.14, "optB88-vdW": 1.13, "RPBE": 1.88, "signs": "agree"}, "rates": {"about": "By transition-state theory, at kT/h over the highest in free energy of the top and the two sides, with no tunnelling, diffusion or count of equivalent paths. Where two fragments meet, a constant is per site, and is to be multiplied by both coverages. The adsorbate's atoms vibrate harmonically on a rigid slab, with imaginary modes and those under 50 cm⁻¹ raised to that, which understates the entropy of what is loosely bound. They leave out the layer's own vibrations and the entropy of its arrangements.", "°C": [200, 300, 400], "forward": {"rev-vdW-DF2_zero_point_change_to_the_top_eV": -0.06, "rev-vdW-DF2_prefactor_over_the_top_at_300_°C_per_s": "1.3e+11", "log10_rate_constant_per_s": {"rev-vdW-DF2": [-2.7, -0.3, 1.4], "r²SCAN+rVV10": [-1.2, 0.9, 2.4], "optB88-vdW": [-3.0, -0.5, 1.2], "RPBE": [-11.6, -7.6, -4.8], "range": [10.4, 8.5, 7.2], "range_without_RPBE": [1.8, 1.4, 1.2]}}, "backward": {"rev-vdW-DF2_zero_point_change_to_the_top_eV": -0.07, "rev-vdW-DF2_prefactor_over_the_top_at_300_°C_per_s": "5.4e+12", "log10_rate_constant_per_s": {"rev-vdW-DF2": [-11.8, -7.5, -4.4], "r²SCAN+rVV10": [-13.6, -8.9, -5.7], "optB88-vdW": [-12.6, -8.1, -5.0], "RPBE": [-12.5, -8.0, -4.9], "range": [1.8, 1.4, 1.3], "range_without_RPBE": [1.8, 1.4, 1.3]}}, "from_the_gas": {"about": "Of an ideal gas that is trapped at every collision, and then either leaves or takes this step, on 15 sites a nm². It assumes a free way to where the path begins, which may be a ready hole in the layer, so the real chance may be orders of magnitude lower.", "collisions_per_site_and_s_at_10_Pa": [10000.0, 9300.0, 8600.0], "log10_chance_per_collision_if_the_way_in_is_free": {"rev-vdW-DF2": [-16.0, -13.8, -12.2], "r²SCAN+rVV10": [-14.2, -12.3, -11.0], "optB88-vdW": [-14.8, -12.8, -11.4], "RPBE": [-29.3, -24.8, -21.6], "range": [15.1, 12.5, 10.6], "range_without_RPBE": [1.8, 1.5, 1.2]}}}, "in_rev-vdW-DF2": {"apart": {"Si2H6*": "it lies clear of the slab", "H*": "H to 1 Si", "SiH3SiH2*": "Si to 1 Si"}, "along_the_path": {"before": {"eV_against_the_top_on_the_structures_mesh": -0.52, "parting_Si1–H4_Å": 1.5, "bonded": "it lies clear of the slab"}, "top": {"eV_against_the_top_on_the_structures_mesh": 0.0, "parting_Si1–H4_Å": 1.75, "bonded": "H to 1 Si"}, "after": {"eV_against_the_top_on_the_structures_mesh": -1.31, "parting_Si1–H4_Å": 3.12, "bonded": "Si to 1 Si; H to 1 Si"}}, "at_the_top": {"bonds_to_the_slab_Å": {"H4–Si(s)": [1.68]}, "own_bonds_Å": {"Si1–H2": 1.51, "Si1–H3": 1.49, "Si1–H4": 1.75, "Si1–Si5": 2.36, "Si5–H6": 1.49, "Si5–H7": 1.5, "Si5–H8": 1.49}, "bader_charge_e": -0.19, "bader_charges_e": {"Si1": 1.51, "H2": -0.61, "H3": -0.62, "H4": -0.55, "Si5": 2.0, "H6": -0.64, "H7": -0.64, "H8": -0.64}, "work_function_eV": {"the_layer_alone": 4.98, "with_it": 5.1}, "wavenumbers_cm-1": "279i 69 98 108 130 211 245 380 406 459 491 642 673 829 846 904 917 928 1305 2059 2123 2167 2197 2213", "to_the_nearest_spectators_Å": ["H3–F(l) 2.53", "Si5–F(l) 2.98", "H8–F(l) 3.28"]}}, "notes": ["In RPBE the reactant lies above the free molecule at this structure, so barriers and rates from that state mean little there."], "doubts": ["Some of these results are doubtful; see the notes after them."], "notes_on_the_results": {"doubts": ["H*, with the layer, moves an atom of the slab by about 1.25 Å, so it doesn't simply lie on the face as that was cut.", "SiH3SiH2*, with the layer, moves an atom of the slab by about 1.35 Å, so it doesn't simply lie on the face as that was cut.", "In rev-vdW-DF2 2 of 5 starts of SiH3SiH2* didn't stay as they were. The lowest of those bonded to a spectator, or changed or pushed off one, 0.90 eV below the given state, which may be short-lived."]}, "run_times": ["a search for a fragment's layers with the learned potential PET-MAD (144 atoms): 4,446 s on 16 vCPUs (AMD EPYC).", "anneals by molecular dynamics, and relaxations with a learned potential, and not DFT (124 atoms): 162 s on one shared H100.", "relaxations with a learned potential, and not DFT (124 atoms): 2 s on one shared H100.", "rev-vdW-DF2 relaxation of a slab in our DFT code, 5 runs (124 atoms): 294 to 416 s each on 16 vCPUs (AMD EPYC, Intel Xeon).", "rev-vdW-DF2 single point on a slab in our DFT code, with a search for lower electronic states, 4 runs (124 to 132 atoms): 66 to 1,206 s each on 16 vCPUs (AMD EPYC, Intel Xeon).", "a search for a fragment's poses with the learned potential PET-MAD (104 atoms): 205 s on 16 vCPUs (AMD EPYC).", "a search for a step's saddles with the learned potential PET-MAD, 3 runs (104 to 132 atoms): 1,267 to 5,339 s each on 16 vCPUs (Intel Xeon).", "a search for a fragment's poses among spectators with the learned potential PET-MAD (132 atoms): 1,505 s on 16 vCPUs (Intel Xeon).", "rev-vdW-DF2 search for a saddle and its ends in our DFT code, with the learned potential PET-MAD choosing the steps, 3 runs (132 atoms): 1,671 to 3,167 s each on 16 vCPUs (AMD EPYC, Intel Xeon).", "r²SCAN+rVV10 single point on a slab in our DFT code, with a search for lower electronic states, 2 runs (124 to 132 atoms): 444 to 622 s each on 16 vCPUs (Intel Xeon).", "optB88-vdW single point on a slab in our DFT code, with a search for lower electronic states, 2 runs (124 to 132 atoms): 88 to 120 s each on 16 vCPUs (Intel Xeon).", "RPBE single point on a slab in our DFT code, with a search for lower electronic states, 2 runs (124 to 132 atoms): 39 to 83 s each on 16 vCPUs (AMD EPYC, Intel Xeon).", "rev-vdW-DF2 force constants of an adsorbate by finite differences in our DFT code, 2 runs (132 atoms): 1,620 to 1,865 s each on 16 vCPUs (Intel Xeon)."]}